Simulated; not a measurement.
{"formula": "Sr2MgTeO6", "space_group": "C2/m", "property": "electric field gradients and quadrupole couplings", "method": {"name": "r²SCAN", "program": "dft", "known_error": "In our tests on 74 crystals, 83 quadrupole couplings of various elements lay typically 10% from the measured ones, and within 25% four times in five, though small ones can be far off."}, "notes": ["The gradients are for atoms at rest. Vzz is the tensor's principal value of largest size. A coupling is the size of eQVzz/h, for the isotope's tabulated quadrupole moment Q (Stone, IAEA, INDC(NDS)-0833, 2021). A site's number counts its element's sites in the structure's order.", "Spin–orbit coupling is left out, which can move the gradients at and beside Te. In our tests it moved some heavy elements' by next to nothing, and Bi's in Bi₂Se₃ by over half.", "The remaining notes are on the crystal's structure and ground state.", "The gap in r²SCAN is typically 20 to 30% too narrow, by our tests."], "values": {"sites": {"Sr": {"Vzz_1e21_V_per_m2": -1.96, "asymmetry": 0.47, "isotope": "87Sr", "quadrupole_coupling_size_MHz": 14.5, "highest_NQR_line_MHz": 2.37}, "Mg": {"Vzz_1e21_V_per_m2": 0.109, "asymmetry": 0.36, "Vzz_axis": "along b", "isotope": "25Mg", "quadrupole_coupling_size_MHz": 0.523, "highest_NQR_line_MHz": 0.153}, "Te": {"Vzz_1e21_V_per_m2": 0.33, "asymmetry": 0.57}, "O1": {"Vzz_1e21_V_per_m2": 10.4, "asymmetry": 0.06, "isotope": "17O", "quadrupole_coupling_size_MHz": 6.45, "highest_NQR_line_MHz": 1.93}, "O2": {"Vzz_1e21_V_per_m2": 10.3, "asymmetry": 0.01, "isotope": "17O", "quadrupole_coupling_size_MHz": 6.39, "highest_NQR_line_MHz": 1.92}}}, "structure": {"cell": {"a": 9.693, "b": 5.597, "c": 5.63, "beta": 125.42}, "sites": [["Sr", "4i", 0.2499, 0, 0.7481], ["Mg", "2a", 0, 0, 0], ["Te", "2d", 0, 0.5, 0.5], ["O", "4i", 0.2594, 0, 0.2133], ["O", "8j", 0.024, 0.2584, 0.2842]], "relaxed_in": "r²SCAN", "starting_structure": "a calculated one from the Materials Project"}, "ground_state": {"method": "r²SCAN", "program": "dft", "energy_above_hull_meV_per_atom": 0, "magnetic_order": "none"}, "run_times": {"this_property": ["r²SCAN single point with electric field gradients (10 atoms, 300 k-points): 9 s on 4 vCPUs (AMD EPYC)."]}}